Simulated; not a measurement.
{"step": "CH2NC* → CHNC* + H*", "face": "IrSi(011)", "about": "Part of a network of reactions for the thermal atomic layer deposition of IrSi on itself. The slab was cut from the crystal at rev-vdW-DF2's lattice (a = 5.556, b = 3.295, c = 6.265 Å), and is 7.4 Å thick, with its lowest 50% of atoms held and Si outermost. In rev-vdW-DF2 it had the lowest surface energy, by only 1 to 3%, of 38 endings of 9 low-index faces that aren't polar, each in its smallest cell, at chemical potentials midway between those of the film's equilibria with its two neighbouring solids. In rev-vdW-DF2's tests of this slab with Cl, CO and an adatom, a finer k-mesh than the energies' moved an energy of adsorption by up to 0.03 eV (1.6%), and more held layers by 0.07 eV (4.1%), where the percentages are of those energies' mean size.", "method": "Plane-wave PAW DFT in our DFT code. rev-vdW-DF2 made the structures and vibrations, from starts that learned potentials proposed, and r²SCAN+rVV10, optB88-vdW and RPBE are single points on those structures. optB88-vdW is close kin to rev-vdW-DF2, so their agreement shows little, and RPBE has no dispersion, so it binds large fragments too weakly. A star marks what is adsorbed. Each fragment is alone in its cell on a clean face, where a film that grows is crowded and rough. Energies are electronic, with no zero-point energy unless they say so. The slab is Ir48Si48, with its lowest 48 atoms held, in a cell of 1.57 nm² by 22.5 Å, with a dipole correction. Its k-mesh is 2×2 shifted for structures and 2×2 shifted for energies, which are extrapolated from a Gaussian smearing of 0.2 eV. Each energy had a search for lower electronic states. rev-vdW-DF2's also tested for a magnet, and the other methods have spin only where it found one. Wavenumbers are with the slab held still, so by the reduced mass the stretch of a bond to one of its atoms is too low, by up to about half where that atom is much the lighter. Reactants and products are each at their lowest found, and apart, from runs that aren't among those timed here. Atoms count as bonded within 1.22 times the sum of their covalent radii plus 0.1 Å, and hollows of different stacking aren't told apart.", "search": "The learned potential PET-MAD began 18 scans and 40 guesses with the bonds half made, and refined the lowest, which it also tried at 24 other places. Another learned potential climbed from 32 copies of the lowest tops. DFT tried 3 of the lowest paths, and a lower one may exist. Moves between sites and conformers are taken to be faster than the step. One calculator jumped between all these structures, which is the likely cause of any warning on its trajectory's energy.", "known_errors": ["Against 15 barriers of small molecules on Ru, Rh, Ir and NiAl, derived from measurements (three are those of functionals that match molecular beams, one of them RPBE), the mean absolute error was 0.41 eV (46% of the mean size) in rev-vdW-DF2, 0.50 (55%) in r²SCAN+rVV10, 0.35 (39%) in optB88-vdW and 0.16 (18%) in RPBE. On average rev-vdW-DF2 put the 7 from the gas 0.56 eV (77%) too low, the 5 splittings on the surface 0.29 eV (31%) too low and the 3 recombinations 0.28 eV (22%) too high. In rev-vdW-DF2, 29 differences between them of over 0.2 eV (0.87 on average) were 58% off, and 86% had the right sign. So rev-vdW-DF2 missed our pass mark (0.2 eV and 25%, with differences under 50% off and 85% right in sign). RPBE met it. Trends between faces are barely tested. No measured case had a halogen, a precursor or a large ligand, or was on Mo or a silicide.", "A random 162 steps were searched again on PET-MAD alone, about three times as hard and from another seed. In rev-vdW-DF2 its top was over 0.1 eV lower (about 14% of a typical barrier) in 24, and that much higher in 11. Only 10 of the lower ones were converged saddles that lead to the products, and those were at most 0.5 eV lower.", "As a test of the program alone, VASP made r²SCAN+rVV10 single points on the same structures for 1099 steps of smaller fragments without spin. Its barriers differed from our DFT code's by a mean 0.004 eV (0.6% of their mean size), and by at most 0.03."], "outcome": "The top is a saddle that was converged on DFT's forces, with a negative curvature along its mode. DFT relaxations from its two sides gave the structures before and after it. Those could stop at 0.05 eV/Å, so either may be a shelf and no true minimum.", "top_above_the_reactants_eV": {"rev-vdW-DF2": 1.02, "r²SCAN+rVV10": 0.99, "optB88-vdW": 1.15, "RPBE": 1.16, "range": "0.17 eV, 16% of their mean size (0.16 eV without RPBE)"}, "reaction_energy_eV": {"rev-vdW-DF2": 0.56, "r²SCAN+rVV10": 0.46, "optB88-vdW": 0.64, "RPBE": 0.62, "range": "0.18 eV, 32% of their mean size (0.18 eV without RPBE)", "signs": "agree"}, "rates": {"about": "By transition-state theory, at kT/h over the highest in free energy of the top and the two sides, with no tunnelling, diffusion or count of equivalent paths. Where two fragments meet, a constant is per site, and is to be multiplied by both coverages. The adsorbate's atoms vibrate harmonically on a rigid slab, with imaginary modes and those under 50 cm⁻¹ raised to that, which understates the entropy of what is loosely bound.", "°C": [200, 300, 400], "forward": {"rev-vdW-DF2_zero_point_change_to_the_top_eV": -0.17, "rev-vdW-DF2_prefactor_over_the_top_at_300_°C_per_s": "4.3e+12", "log10_rate_constant_per_s": {"rev-vdW-DF2": [3.6, 5.2, 6.3], "r²SCAN+rVV10": [3.9, 5.5, 6.6], "optB88-vdW": [2.2, 4.1, 5.4], "RPBE": [2.1, 3.9, 5.3], "range": [1.8, 1.6, 1.3], "range_without_RPBE": [1.7, 1.4, 1.2]}}, "backward": {"rev-vdW-DF2_zero_point_change_to_the_top_eV": -0.06, "rev-vdW-DF2_prefactor_over_the_top_at_300_°C_per_s": "4.7e+12", "log10_rate_constant_per_s": {"rev-vdW-DF2": [8.3, 9.1, 9.7], "r²SCAN+rVV10": [7.7, 8.6, 9.2], "optB88-vdW": [7.9, 8.7, 9.3], "RPBE": [7.5, 8.4, 9.1], "range": [0.8, 0.7, 0.6], "range_without_RPBE": [0.6, 0.5, 0.5]}}}, "in_rev-vdW-DF2": {"apart": {"CH2NC*": "C to 2 Ir; C to 1 Si", "CHNC*": "C to 2 Ir; C to 1 Si", "H*": "H to 1 Ir"}, "along_the_path": {"before": {"eV_against_the_top_on_the_structures_mesh": -1.03, "parting_C3–H4_Å": 1.1, "bonded": "C to 2 Ir; C to 1 Si"}, "top": {"eV_against_the_top_on_the_structures_mesh": 0.0, "parting_C3–H4_Å": 1.54, "bonded": "C to 2 Ir; C to 1 Si; H to 1 Ir"}, "after": {"eV_against_the_top_on_the_structures_mesh": -0.43, "parting_C3–H4_Å": 2.99, "bonded": "C to 2 Ir; C to 1 Si; H to 2 Ir"}}, "at_the_top": {"bonds_to_the_slab_Å": {"C1–Ir(s)": [1.99, 2.02], "C3–Si(s)": [1.9], "H4–Ir(s)": [1.77]}, "own_bonds_Å": {"C1–N2": 1.28, "N2–C3": 1.35, "C3–H5": 1.09}, "bader_charge_e": -0.88, "bader_charges_e": {"C1": 0.39, "N2": -1.19, "C3": -0.15, "H4": -0.0, "H5": 0.07}, "work_function_eV": {"clean": 4.95, "with_it": 4.9}, "d_band_centre_of_the_bonded_atoms_when_clean_eV": -2.12, "largest_move_of_a_slab_atom_Å": 0.32, "wavenumbers_cm-1": "777i 192 264 378 436 499 549 626 739 865 1084 1170 1264 1454 3049", "structure_Å": "C1 0.00 0.00 0.87; N2 -0.64 -0.45 1.89; C3 -1.98 -0.64 1.78; H4 -2.19 -1.90 0.92; H5 -2.52 -0.94 2.68; Ir(s) -0.57 1.15 -0.69; Ir(s) 1.47 -0.67 -0.28; Si(s) -2.67 0.08 0.16; Ir(s) -2.74 -2.34 -0.70"}}, "run_times": ["a search for a fragment's poses with the learned potential PET-MAD (101 atoms): 333 s on 16 vCPUs (AMD EPYC).", "a search for a step's saddles with the learned potential PET-MAD (101 atoms): 889 s on 16 vCPUs (AMD EPYC).", "rev-vdW-DF2 search for a saddle and its ends in our DFT code, with the learned potential PET-MAD choosing the steps, 2 runs (101 atoms): 464 to 945 s each on 16 vCPUs (AMD EPYC, Intel Xeon).", "rev-vdW-DF2 relaxation of a slab in our DFT code (96 atoms): 55 s on 16 vCPUs (AMD EPYC).", "rev-vdW-DF2 single point on a slab in our DFT code, with a search for lower electronic states, 3 runs (96 to 101 atoms): 24 to 394 s each on 16 vCPUs (AMD EPYC).", "r²SCAN+rVV10 single point on a slab in our DFT code, with a search for lower electronic states, 2 runs (96 to 101 atoms): 126 to 141 s each on 16 vCPUs (AMD EPYC).", "optB88-vdW single point on a slab in our DFT code, with a search for lower electronic states, 2 runs (96 to 101 atoms): 24 to 39 s each on 16 vCPUs (AMD EPYC).", "RPBE single point on a slab in our DFT code, with a search for lower electronic states, 2 runs (96 to 101 atoms): 22 to 43 s each on 16 vCPUs (AMD EPYC, Intel Xeon).", "searches for saddles and their ends with a learned potential, and not DFT (101 atoms): 6 s on one shared H100.", "rev-vdW-DF2 force constants of an adsorbate by finite differences in our DFT code (101 atoms): 577 s on 16 vCPUs (AMD EPYC)."]}